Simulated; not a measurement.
{"material": "AlN with B on 8.33% of the cation sites, as a (0001) film at -3% biaxial strain", "wanted": "its permittivity, stiffness and piezoelectric constants", "series": ["AlN with 4 X on cation sites, in a cell of 48 formula units, as a film at -3% strain: the element X changes", "AlN with n B on cation sites, in a cell of 48 formula units, as a film at -3% strain: the number n changes", "AlN with 4 B on cation sites, in a cell of 48 formula units, as a film: the strain changes", "Wurtzites with 4 B on cation sites, in a cell of 48 formula units, as a film at -3% strain: the host changes"], "method": "Plane-wave PAW DFT in our DFT code, at 0 K, in a neutral periodic cell of 48 formula units, Al44B4N48, with a smooth cutoff centred at 570 eV (510 in HSE06). Structures were searched with the learned potential PET-MAD, and relaxed on the forces of r²SCAN+rVV10. The cations are in one fixed quasi-random arrangement. The film is a bulk cell with no surfaces, whose plane is held at this strain from the same composition's stress-free wurtzite phase (positive is tensile). Its height is free. Values in r²SCAN, PBEsol and LDA are each relaxed again in that functional, on its own lattice. Gaps are between the last filled and the first empty level on four k-points that include Γ, after a search for lower electronic states, and HSE06's are on the r²SCAN+rVV10 structures. Optical permittivities and Born charges are by perturbation theory, on k-points that our DFT code refines. The ions' harmonic response, the stiffness and the Berry phases are by finite differences on the k-point (¼, ¼, ¼).", "definitions": "Permittivities are relative and at fixed strain, stiffnesses are at fixed field, and piezoelectric constants are the proper ones. All are those of one domain, with no part from moving walls, hopping defects or a change of phase. Axis 3 is c, from a cation to the anion that it bonds along c, and the tensors are averaged about it. d33f = e33/C33 and e31f = e31 − e33·C13/C33 are a clamped film's, kt² = e33²/(e33² + ε₀·ε33·C33), and the sound speed is the longitudinal one at open circuit. Stiffnesses are the slopes of the stress in the strained state, and C13 is that of σ3. The effective polar frequency is that at which one vibration with all the Born charges' strength would give the ions' part of the permittivity. The shifts are means along axis 3, for a field or a strain along it, and linearity is tested only there. Coordinations are Hoppe's effective ones.", "known_errors": ["Mean errors of r²SCAN+rVV10 against measurements at room temperature, with marks that were set beforehand: undoped wurtzites' stiffness, 5% on 15 values (mark 10%); undoped wurtzites' piezoelectric constants, 17% on 6 values (mark 20%); undoped wurtzites' static permittivity, 8% on 5 values (mark 15%); AlScN's stiffness, 5% on 14 values (mark 10%) and 8% on 6 changes with doping (mark 50%); AlScN's piezoelectric constants e, 10% on 11 values (mark 20%) and 22% on 2 changes with doping (mark 50%); AlScN's piezoelectric constants d, 13% on 7 values (mark 30%); d33 in wurtzite alloys other than AlScN, 57% on 4 values (mark 30%), which misses; their gain in d33, 37% on 6 changes with doping (mark 50%); AlN alloys' coupling, 36% on 7 values (mark 30%) and 65% on 2 changes with doping (mark 50%), which misses; AlN alloys' sound speed, 6% on 5 values (mark 7%) and 20% on 3 changes with doping (mark 50%); AlN alloys' static permittivity, 19% on 8 values (mark 20%); wurtzites' optical permittivity, 12% on 11 values (mark 10%) and 37% on 5 changes with doping (mark 50%), which misses.", "For AlN and its alloys alone, the sizes were off by these amounts: static permittivity −35 to +15% (9 values); constants e −13 to +24% (14 values); constants d −22 to +28% (9 values); coupling −4 to +94% (7 values); stiffness −16 to +14% (19 values); optical permittivity −6 to −3% (3 values).", "Most alloys' measured values are films' or resonators', and laboratories differ by up to about half, so that error may not all be the method's. Strained films, GaN's piezoelectric constants and hosts other than AlN, GaN and ZnO weren't checked against measurements.", "Against denser k-meshes, in three alloys, the semilocal permittivities, stiffnesses and e33 moved by 0.2% at most, and the shears' e by under 2%.", "In 8 polar cells VASP, along our DFT code's patterns of shifts, differed on average by 12.6% in the ions' part of ε33, 1.2% in e33 and 0.3% in C33.", "In 12 nitride alloys, the standard deviation between two or three quasi-random arrangements was 0 to 8% in e33, 1 to 12% in d33f and 0 to 5% in ε33."], "phases": {"wurtzite": {"static_permittivity_33": {"r²SCAN+rVV10": 9.33, "r²SCAN": 9.4, "PBEsol": 9.74, "LDA": 9.45}, "static_permittivity_11": {"r²SCAN+rVV10": 7.62, "r²SCAN": 7.63, "PBEsol": 8.09, "LDA": 7.9}, "optical_permittivity_33": {"r²SCAN+rVV10": 4.48, "r²SCAN": 4.47, "PBEsol": 4.87, "LDA": 4.77}, "optical_permittivity_11": {"r²SCAN+rVV10": 4.19, "r²SCAN": 4.18, "PBEsol": 4.55, "LDA": 4.46}, "e33_C_per_m2": {"r²SCAN+rVV10": 0.7, "r²SCAN": 0.63, "PBEsol": 0.88, "LDA": 0.95}, "e31_C_per_m2": {"r²SCAN+rVV10": -0.73, "r²SCAN": -0.71, "PBEsol": -0.78, "LDA": -0.81}, "e15_C_per_m2": {"r²SCAN+rVV10": -0.5, "r²SCAN": -0.48, "PBEsol": -0.53, "LDA": -0.56}, "d33f_pm_per_V": {"r²SCAN+rVV10": 1.48, "r²SCAN": 1.35, "PBEsol": 1.96, "LDA": 2.03}, "e31f_C_per_m2": {"r²SCAN+rVV10": -0.91, "r²SCAN": -0.87, "PBEsol": -1.01, "LDA": -1.06}, "thickness_coupling_kt2_percent": {"r²SCAN+rVV10": 1.2, "r²SCAN": 1.0, "PBEsol": 1.9, "LDA": 2.3}, "C33_GPa": {"r²SCAN+rVV10": 473, "r²SCAN": 468, "PBEsol": 448, "LDA": 471}, "C11_GPa": {"r²SCAN+rVV10": 491, "r²SCAN": 489, "PBEsol": 455, "LDA": 476}, "C12_GPa": {"r²SCAN+rVV10": 194, "r²SCAN": 192, "PBEsol": 187, "LDA": 197}, "C13_GPa": {"r²SCAN+rVV10": 117, "r²SCAN": 115, "PBEsol": 116, "LDA": 123}, "C44_GPa": {"r²SCAN+rVV10": 115, "r²SCAN": 116, "PBEsol": 104, "LDA": 108}, "sound_speed_along_c_km_per_s": {"r²SCAN+rVV10": 11.77, "r²SCAN": 11.72, "PBEsol": 11.54, "LDA": 11.71}, "gap_eV": {"r²SCAN+rVV10": 5.29, "r²SCAN": 5.3, "PBEsol": 4.48, "LDA": 4.59, "HSE06": 6.05}, "lattice_constants_A": {"r²SCAN+rVV10": [2.969, 4.986], "r²SCAN": [2.973, 4.991], "PBEsol": [2.977, 4.999], "LDA": [2.954, 4.961]}, "what_explains_them_in_r²SCAN+rVV10": {"c_over_a": 1.679, "mean_u": 0.3742, "least_and_most_buckling_of_a_column_A": [0.57, 0.73], "volume_per_cation_site_A3": 19.04, "density_g_per_cm3": 3.458, "by_element": {"Al": {"coordination": 4.0, "bond_A": 1.854, "bader_charge_e": 2.5, "born_charge_11_33_e": [2.53, 2.66], "shift_against_N_pm_per_MV_per_cm": 0.18, "shift_against_N_pm_per_percent_of_strain": 0.73}, "B": {"coordination": 3.9, "bond_A": 1.63, "bader_charge_e": 2.22, "born_charge_11_33_e": [2.29, 2.42], "shift_against_N_pm_per_MV_per_cm": 0.27, "shift_against_N_pm_per_percent_of_strain": -1.04}, "N": {"coordination": 3.8, "bond_A": 1.822, "bader_charge_e": -2.48, "born_charge_11_33_e": [-2.51, -2.64]}}, "mean_stress_in_the_plane_GPa": -17.1, "effective_polar_frequency_11_33_per_cm": [731, 648], "ions'_part_of_the_permittivity_33": {"linear": 4.85, "between fields of ±1 MV/cm": 4.84}, "with_the_ions_clamped": {"e33_C_per_m2": -0.6, "C33_GPa": 559}, "ions'_part_of_e33_C_per_m2": {"linear": 1.3, "between strains of ±0.5%": 1.3}}}}, "changes": {"from": "AlN with B on 8.33% of the cation sites, as a (0001) film at 0% biaxial strain", "the wurtzite phase's static permittivity along c": {"r²SCAN+rVV10": -0.28, "r²SCAN": -0.25, "PBEsol": -0.44, "LDA": -0.44, "methods_agree_on_the_sign": "yes"}, "the wurtzite phase's e33, in C/m²": {"r²SCAN+rVV10": -0.69, "r²SCAN": -0.71, "PBEsol": -0.63, "LDA": -0.63, "methods_agree_on_the_sign": "yes"}, "the wurtzite phase's d33 with its plane clamped, in pm/V": {"r²SCAN+rVV10": -2.03, "r²SCAN": -2.03, "PBEsol": -2.16, "LDA": -2.08, "methods_agree_on_the_sign": "yes"}, "the wurtzite phase's thickness coupling kt², in %": {"r²SCAN+rVV10": -4.2, "r²SCAN": -4.0, "PBEsol": -4.6, "LDA": -4.6, "methods_agree_on_the_sign": "yes"}, "the wurtzite phase's C33, in GPa": {"r²SCAN+rVV10": 77, "r²SCAN": 74, "PBEsol": 81, "LDA": 86, "methods_agree_on_the_sign": "yes"}}, "r²SCAN+rVV10_structure_of_the_wurtzite_phase": {"cell_A": [[8.908, 0.0, 0.0], [0.0, 10.286, 0.0], [0.0, 0.0, 9.972]], "fractional_positions": {"Al": "0.0006 0.9980 0.0009; 0.1681 0.2500 0.0006; 0.9988 0.1666 0.2504; 0.1722 0.4172 0.2543; 0.0052 0.0006 0.5013; 0.1727 0.2475 0.5014; 0.9996 0.1658 0.7521; 0.1733 0.4161 0.7447; 0.0012 0.4995 0.0012; 0.1689 0.7504 0.0001; 0.9970 0.6669 0.2510; 0.1714 0.9175 0.2559; 0.0069 0.5020 0.5016; 0.1741 0.7476 0.5024; 0.9991 0.6671 0.7520; 0.1711 0.9169 0.7444; 0.3341 0.9998 0.9991; 0.4986 0.2546 0.9932; 0.3372 0.1637 0.2535; 0.4984 0.4232 0.2524; 0.4940 0.2530 0.5046; 0.3356 0.1689 0.7454; 0.3351 0.4989 0.9926; 0.5015 0.7489 0.0040; 0.3378 0.6611 0.2543; 0.5002 0.9140 0.2553; 0.4967 0.7473 0.4954; 0.3389 0.6596 0.7452; 0.4976 0.9166 0.7444; 0.6647 0.0002 0.0005; 0.8327 0.2513 0.0018; 0.6650 0.1696 0.2504; 0.8306 0.4238 0.2519; 0.6597 0.0032 0.5013; 0.8334 0.2523 0.5015; 0.6644 0.1727 0.7515; 0.8279 0.4174 0.7505; 0.6616 0.5018 0.9984; 0.8289 0.7477 0.0052; 0.8285 0.9129 0.2522; 0.6572 0.5024 0.4982; 0.8301 0.7489 0.4953; 0.6618 0.6622 0.7500; 0.8303 0.9149 0.7501", "B": "0.3349 0.9993 0.5000; 0.4990 0.4175 0.7390; 0.3385 0.4957 0.4992; 0.6650 0.6667 0.2495", "N": "0.9993 0.9957 0.1902; 0.1692 0.2488 0.1901; 0.0015 0.1693 0.4371; 0.1883 0.4223 0.4466; 0.9991 0.9980 0.6879; 0.1656 0.2484 0.6866; 0.9996 0.1662 0.9399; 0.1667 0.4162 0.9330; 0.0032 0.4991 0.1897; 0.1700 0.7500 0.1904; 0.0031 0.6703 0.4372; 0.1874 0.9226 0.4462; 0.9999 0.4998 0.6883; 0.1696 0.7463 0.6884; 0.9989 0.6679 0.9407; 0.1682 0.9170 0.9333; 0.3364 0.9979 0.1850; 0.5000 0.2562 0.1845; 0.3358 0.1473 0.4447; 0.4797 0.4227 0.4407; 0.3354 0.0028 0.6670; 0.4998 0.2694 0.6928; 0.3335 0.1655 0.9333; 0.4991 0.4188 0.9135; 0.3338 0.4995 0.1794; 0.5165 0.7414 0.1973; 0.3340 0.6440 0.4453; 0.4806 0.9227 0.4445; 0.3514 0.4899 0.6753; 0.5013 0.7494 0.6817; 0.3352 0.6669 0.9343; 0.4991 0.9151 0.9342; 0.6644 0.0011 0.1891; 0.8320 0.2545 0.1889; 0.6628 0.1720 0.4381; 0.8327 0.4213 0.4397; 0.6646 0.0045 0.6879; 0.8339 0.2507 0.6879; 0.6663 0.1674 0.9381; 0.8312 0.4185 0.9389; 0.6639 0.5186 0.1931; 0.8141 0.7401 0.1956; 0.6640 0.6679 0.4173; 0.8315 0.9195 0.4390; 0.6476 0.4914 0.6890; 0.8290 0.7459 0.6840; 0.6653 0.6671 0.9350; 0.8321 0.9148 0.9391"}}, "run_times": ["one phase's search with PET-MAD, and its r²SCAN+rVV10 relaxations in our DFT code (96 atoms): 126 s on 4 vCPUs (AMD EPYC).", "one phase's search with PET-MAD, and its r²SCAN+rVV10 relaxations in our DFT code (96 atoms): 102 s on 8 vCPUs (AMD EPYC).", "one phase's r²SCAN+rVV10 relaxations in our DFT code as a clamped film, with starts and steps from PET-MAD (96 atoms): 118 s on 4 vCPUs (AMD EPYC).", "r²SCAN+rVV10 relaxations and responses to fields and strains, for 1 phase, in our DFT code (96 atoms): 614 s on 8 vCPUs (AMD EPYC).", "the phases relaxed again in r²SCAN, in our DFT code, with steps from PET-MAD (96 atoms): 77 s on 4 vCPUs (AMD EPYC).", "r²SCAN relaxations and responses to fields and strains, for 1 phase, in our DFT code (96 atoms): 429 s on 8 vCPUs (AMD EPYC).", "the phases relaxed again in PBEsol, in our DFT code, with steps from PET-MAD (96 atoms): 73 s on 4 vCPUs (AMD EPYC).", "PBEsol relaxations and responses to fields and strains, for 1 phase, in our DFT code (96 atoms): 314 s on 8 vCPUs (AMD EPYC).", "the phases relaxed again in LDA, in our DFT code, with steps from PET-MAD (96 atoms): 52 s on 4 vCPUs (AMD EPYC).", "LDA relaxations and responses to fields and strains, for 1 phase, in our DFT code (96 atoms): 338 s on 8 vCPUs (AMD EPYC).", "HSE06 single points in our DFT code, with a search for lower electronic states (96 atoms): 16 s on one H200."]}